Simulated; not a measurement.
{"formula": "Sr3Cr2ZrO9", "space_group": "C2", "property": "orbital make-up of the electronic states", "method": {"name": "r²SCAN+U (U = 1 eV on Cr), with Löwdin's projections of the states", "program": "our DFT code", "known_error": "In our tests on eleven compounds of Cr to Ni, VASP's U, which acts on other orbitals than our DFT code's, gave the d states 1 to 9 points more of the valence edge, in one made the lowest empty state another band's, and moved the d states' centre up by up to 0.4 eV and the anion's p down by up to 0.6 in the five where those were compared, while another choice of orbitals often changes a share by 10 to 60% of itself."}, "notes": ["Our DFT code projects the states on free atoms' orbitals, made orthogonal by Löwdin's method, and our own script averages over energy, so counts and shares are approximate.", "A shell's centre is the mean energy of the middle 80% of its filled states, over all its element's atoms, and its marks are the means around their 10% and 90% points. Its count includes its share of the bonds, so a formally empty shell has one too.", "What a shell has below the lowest energy that is counted, as in the 2s bands of N, O and F, is left out, so its count can be short.", "Energies are from the valence-band top, and states are counted down to −12 eV. A shell may have gaps between its marks, so its centre is a mean and needn't be a level. Weight in a distant band can pull a mark far out, and the centre too.", "The U lowers the filled states of the shell that it acts on and raises the empty ones, so these figures depend on its size.", "The shares of the highest filled and the lowest empty state are means over any states that are degenerate with them. Those within 0.3 eV can differ, since a flatter band nearby can outweigh that state.", "The rest of the states lies in shells that aren't named, such as most elements' outer s, or in no orbital, as between the atoms. Most metals' empty p shells aren't projected on, so their neighbours' counts and shares take in part of that weight.", "The empty d shell of Sr is projected on for the shares, and not for the counts.", "The d shell of Sr is wide enough to take in part of the neighbours' states, so its weight in the filled states can be too high.", "The remaining notes are on the crystal's structure and ground state.", "r²SCAN+U can choose the wrong magnetic order, or give one to a crystal that really has none.", "With a U, an order of the d orbitals can distort a crystal far more than it really does."], "caution": "The crystal's structure or ground state is in some doubt; see the notes after the results.", "values": {"filled_shells": {"Cr 3d": {"electrons_per_atom": 3.9, "centre_eV": -3.27, "lower_mark_eV": -5.0, "upper_mark_eV": -0.3}, "Zr 4d": {"electrons_per_atom": 1.9, "centre_eV": -3.72, "lower_mark_eV": -5.1, "upper_mark_eV": -1.8}, "O 2p": {"electrons_per_atom": 5.0, "centre_eV": -2.75, "lower_mark_eV": -4.8, "upper_mark_eV": -0.9}}, "shares_within_0.3_eV_of_the_valence_band_top_percent": {"O 2p": 51, "Cr 3d": 43, "Sr 4d": 3, "Zr 4d": 1, "the rest": 3}, "shares_within_0.3_eV_of_the_conduction_band_bottom_percent": {"Cr 3d": 64, "O 2p": 29, "Sr 4d": 3, "Zr 4d": 1, "the rest": 3}, "shares_of_the_highest_filled_state_percent": {"O 2p": 52, "Cr 3d": 42, "Sr 4d": 2, "the rest": 4}, "shares_of_the_lowest_empty_state_percent": {"Cr 3d": 66, "O 2p": 25, "Sr 4d": 4, "Zr 4d": 1, "the rest": 4}}, "structure": {"cell": {"a": 9.55, "b": 5.575, "c": 6.814, "beta": 90.83}, "sites": [["Sr", "2a", 0, 0, 0], ["Sr", "4c", 0.1679, 0.4989, 0.6769], ["Cr", "4c", 0.165, 0.4966, 0.1582], ["Zr", "2b", 0, 0.9994, 0.5], ["O", "2a", 0, 0.5065, 0], ["O", "4c", 0.0832, 0.2541, 0.32], ["O", "4c", 0.0843, 0.7364, 0.3225], ["O", "4c", 0.1781, 0.0008, 0.6751], ["O", "4c", 0.2484, 0.262, 0.0014]], "relaxed_in": "r²SCAN+U (U = 1 eV on Cr)", "starting_structure": "a calculated one from the Alexandria database"}, "ground_state": {"method": "r²SCAN+U", "program": "our DFT code", "energy_above_hull_meV_per_atom": 32, "magnetic_order": "antiferromagnetic"}, "notes_on_the_results": {"notes": ["The remaining notes are on the crystal's structure and ground state.", "The crystal's relaxation began in space group P-3m1 with 15 atoms in the primitive cell, and didn't keep that symmetry.", "The electrons with a U may settle in several states, and this is the lowest that a search found in this cell.", "In our tests on oxides of tetravalent or pentavalent Cr, so narrow a gap in r²SCAN with a U was typically a quarter of HSE06's. So it may be several times too narrow, though the only one that we could set against measurement was too wide."]}, "run_times": {"this_property": ["Our DFT code, r²SCAN+U single point with density of states, 2 runs (30 atoms, 96 k-points, 539-point k-mesh for the density of states, spin-polarised): 10 to 12 min each on 16 vCPUs (AMD EPYC).", "Of these, the runs added for the analysis of the shells (methods run: r²SCAN+U) used 2.7 vCPU-hours.", "Of these, the runs added for the analysis of the band edges (methods run: r²SCAN+U) used 3.1 vCPU-hours.", "A calculation may also rest on runs that weren't added for it."]}}